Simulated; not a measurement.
{"material": "amorphous Mo₇₂Ti₁₆Nb₁₂", "nominal_atomic_percent": {"Mo": 72.0, "Nb": 12.0, "Ti": 16.0}, "how_its_cells_were_made": "The learned potential PET-MAD-S 1.6 cooled 6 melts of about 100 atoms (starting temperature 2100 to 2500 K) at 17 to 180 K/ps, with its pressure corrected to DFT's, to 45% of their starting temperature, and then to 300 K in a few ps. VASP, in r²SCAN at one k-point, without spin, then relaxed each glass's atoms and volume at 0 K. So fast a quench leaves more disorder than a real glass has, and the composition may really crystallise or unmix.", "cell": "Number 5 of 6. One cell's values scatter about the glass's.", "atoms_in_the_cell": {"Mo": 72, "Nb": 12, "Ti": 16}, "structure": {"method": "A learned potential's quench, relaxed in r²SCAN by VASP.", "cubic_cell_side_angstrom": 11.81, "positions_angstrom": {"Mo": [[2.28, 0.13, 9.46], [2.65, 4.19, 11.14], [8.65, 6.38, 3.38], [9.45, 2.73, 8.76], [5.27, 3.46, 7.07], [8.61, 11.76, 8.18], [10.55, 10.49, 6.94], [10.24, 10.84, 0.37], [11.62, 0.9, 1.84], [8.42, 7.27, 8.77], [8.84, 5.21, 10.38], [6.2, 0.38, 0.2], [8.98, 4.07, 2.32], [9.82, 9.67, 9.45], [4.18, 0.94, 7.14], [4.36, 1.92, 11.12], [7.59, 4.42, 8.21], [4.56, 1.22, 2.27], [11.74, 8.49, 0.14], [2.43, 2.56, 1.76], [4.54, 6.49, 0.59], [5.2, 8.56, 8.49], [8.8, 1.3, 1.54], [10.22, 5.95, 0.64], [2.72, 9.66, 4.35], [0.03, 3.5, 6.38], [0.17, 9.68, 2.58], [1.43, 4.5, 4.07], [6.65, 2.79, 2.42], [6.0, 6.27, 7.41], [11.76, 6.75, 2.43], [5.74, 5.43, 2.83], [10.41, 5.15, 7.95], [3.71, 7.79, 6.16], [5.79, 1.25, 4.95], [1.71, 7.24, 4.14], [0.48, 2.58, 8.79], [0.87, 10.92, 11.77], [1.29, 6.03, 6.4], [5.32, 9.12, 11.64], [3.31, 2.58, 8.96], [3.82, 6.61, 10.01], [8.34, 1.86, 4.26], [9.75, 11.27, 3.36], [10.82, 5.56, 4.46], [6.86, 0.0, 3.07], [10.76, 2.67, 3.55], [0.18, 11.31, 4.59], [6.15, 11.17, 7.49], [0.99, 9.15, 6.07], [8.49, 6.5, 6.17], [1.19, 1.92, 4.37], [4.46, 7.79, 3.25], [9.55, 8.57, 2.07], [7.3, 5.33, 0.67], [0.29, 4.08, 1.56], [6.32, 7.21, 4.84], [8.14, 11.17, 5.53], [1.25, 1.86, 11.45], [6.47, 7.0, 10.5], [7.51, 1.94, 6.8], [1.44, 6.36, 11.69], [7.13, 10.06, 9.89], [4.76, 11.16, 9.68], [3.2, 0.41, 4.82], [1.96, 7.65, 8.25], [3.98, 5.55, 5.1], [7.4, 2.98, 11.43], [7.5, 9.26, 3.81], [8.57, 0.46, 10.72], [2.8, 5.51, 2.2], [11.5, 4.36, 10.58]], "Nb": [[2.15, 11.58, 2.47], [5.51, 4.4, 10.03], [3.47, 11.27, 0.16], [5.3, 10.09, 5.28], [11.19, 7.08, 9.84], [6.73, 4.29, 5.04], [2.55, 8.58, 1.47], [10.41, 1.27, 6.28], [11.11, 0.37, 9.43], [4.05, 3.3, 3.91], [10.78, 7.78, 7.23], [10.32, 8.52, 4.67]], "Ti": [[0.58, 9.82, 8.94], [10.24, 2.63, 11.71], [6.5, 1.61, 9.23], [3.68, 5.38, 7.82], [2.83, 9.03, 10.34], [9.3, 3.93, 5.85], [2.57, 3.18, 6.51], [7.87, 8.97, 6.91], [1.35, 5.0, 8.82], [7.72, 10.37, 1.1], [4.81, 3.81, 1.0], [8.79, 8.1, 11.4], [1.2, 0.49, 7.07], [4.91, 10.23, 2.45], [6.93, 7.74, 1.73], [3.15, 10.21, 7.44]]}}, "density": {"method": "The volume that VASP's r²SCAN gave after the learned potential's quench.", "known_error": "Against 31 measured amorphous metals it was 3% high on average, and its root-mean-square error in a change was 9%.", "g_per_cm3": 8.86}, "resistivity": {"method": "Calculated by the Kubo–Greenwood formula, in r²SCAN without spin, by our plane-wave PAW DFT code, at 500 eV on a shifted 3×3×3 mesh. The formula's delta function is broadened to a half-width of 0.1 eV at 1/e of its height. The conductivity is averaged over the axes. The structure is VASP's relaxed one, with no thermal motion, so the temperature enters only by the Fermi function. Spin–orbit coupling, localisation beyond the cell, and a real sample's impurities, voids and surfaces are left out.", "known_error": "It narrowly missed our bar on 93 measured amorphous metals with under 40% of Mn, Fe and Co. It was about 10% low on average, and the root-mean-square error of the logarithm was 26% (32% among films), against 53% for one constant. By a split made afterwards, the 71 that are based on transition metals give 21% against 28%, with 83% of clearly different pairs in the right order, where our bar is 85%. All ten that measure over 300 µΩ cm came out at 0.4 to 0.7 of that. Only one of the 93 held nitrogen, and none was a boride or phosphide of an early transition metal.", "cautions": ["Some of these results are doubtful; see the notes after them."], "at_300_k_microohm_cm": 108.0, "at_other_broadenings_microohm_cm": {"0.05 eV": 102.0, "0.2 eV": 107.0, "0.4 eV": 105.0}, "notes_on_the_results": {"cautions": ["In this cell, the program found no broadening at which the conductivity is level at 300 K.", "Among the checked alloys that were calculated at 100 to 200 µΩ cm, one constant did as well as this method (22%), so a small difference from another such alloy may not be real."]}}, "density_of_states": {"method": "Our sums over the same levels, in r²SCAN without spin, by our plane-wave PAW DFT code, each broadened by exp(−x²/s²) with s = 0.15 eV, and counting both spins.", "known_error": "It wasn't checked against measurements. A measured Sommerfeld coefficient is larger than the bare one, by the electrons' coupling to vibrations and spins.", "at_the_fermi_level_per_ev_and_atom": 0.91}, "run_times": ["r²SCAN ground state and Kubo–Greenwood sums in our DFT code (100 atoms): 331 s on 16 vCPUs (AMD EPYC)."]}